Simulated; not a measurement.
{"formula": "CaGeSi", "space_group": "R-3m", "property": "electric field gradients and quadrupole couplings", "method": {"name": "r²SCAN", "program": "dft", "known_error": "In our tests on 74 crystals, 83 quadrupole couplings of various elements lay typically 10% from the measured ones, and within 25% four times in five, though small ones can be far off."}, "notes": ["The gradients are for atoms at rest. Vzz is the tensor's principal value of largest size. A coupling is the size of eQVzz/h, for the isotope's tabulated quadrupole moment Q (Stone, IAEA, INDC(NDS)-0833, 2021)."], "caution": "Some of these results are doubtful; see the notes after them.", "values": {"sites": {"Ca": {"Vzz_1e21_V_per_m2": 0.01}, "Ge": {"Vzz_1e21_V_per_m2": -7.7, "asymmetry": 0.0, "isotope": "73Ge", "quadrupole_coupling_size_MHz": 36.5, "highest_NQR_line_MHz": 6.08}, "Si": {"Vzz_1e21_V_per_m2": -2.3, "asymmetry": 0.0}}}, "structure": {"cell": {"a": 3.936, "c": 30.108}, "sites": [["Ca", "6c", 0, 0, 0.0793], ["Ge", "6c", 0, 0, 0.1848], ["Si", "6c", 0, 0, 0.3465]], "relaxed_in": "r²SCAN", "starting_structure": "a calculated one from the Open Quantum Materials Database"}, "ground_state": {"method": "r²SCAN", "program": "dft", "energy_above_hull_meV_per_atom": 10, "magnetic_order": "none"}, "notes_on_the_results": {"notes": ["At Ge and Si, a coarser mesh of k-points may change the gradient by up to a quarter, or by 0.04 × 10²¹ V/m² where it is small.", "At Ca the asymmetry comes out as 0.00, with Vzz along c (towards a neighbouring Ge), and 43Ca's coupling and highest NQR line as 0.0097 and 0.0021 MHz. Only Vzz is given as a value, and it shows only that the gradient is near zero, since in a metal so small a one may be mostly the k-mesh's noise."]}, "run_times": {"this_property": ["r²SCAN single point with electric field gradients (6 atoms, 3,267 k-points): 9 s on 16 vCPUs (AMD EPYC).", "r²SCAN single point with electric field gradients (6 atoms, 1,728 k-points): 15 s on 4 vCPUs (AMD EPYC).", "Together these used 3.4 vCPU-minutes."]}}